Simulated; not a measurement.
{"material": "amorphous Zn₇₇Sn₁₃Al₁₀ oxide", "family": "amorphous oxide semiconductors", "design": {"base": "Zn", "second": "Sn", "second_percent": 13, "third": "Al", "third_percent": 10, "fourth": null, "fourth_percent": 0}, "nominal_atomic_percent": {"Al": 4.59, "O": 54.13, "Sn": 5.96, "Zn": 35.32}, "method": "One cell of this glass, which learned potentials quenched from the melt and DFT then relaxed. One cell's values scatter about the glass's. Springs kept the hot anions from pairing. So fast a quench leaves more disorder than a real glass has, and the composition may really crystallise or unmix. VASP then calculated the cells in r²SCAN+rVV10 at one k-point, without spin. A cell counts as relaxed if no force is over 0.15 eV/Å. A learned potential proposes how the ions follow a strain or a field, and directions in which it slides are pinned. That can leave one cell's modulus a fifth too high. The moduli are Voigt's averages, an upper bound. Neighbours are counted within 1.32 times the cation's usual distance to its three nearest anions, and their means are over the cations. The mean bond length averages each kind of bond's median. The formation energy is from the elements' crystals and molecules, whose runs had their own cutoff and k-meshes, with no correction. The electrons' responses are plain r²SCAN's. The spectrum is of independent electrons on a finer mesh, with the empty bands raised by HSE06's shift. Tauc's line is fitted where α is 30,000 to 200,000 per cm, and no gap is given where it ends well below the cells' lowest transitions. The index is at 633 nm, from ε∞ in a finite field, with that spectrum's dispersion.", "check_against_measurements": {"summary": "Against measurements on dense films and bulk glasses of oxides and oxynitrides, this method's mean error, and its root-mean-square error in a change, were: density 1% low and 5% (45 cases); Young's modulus 18% low and 21% (29 cases); index 1% high and 3% (34 cases); dielectric constant κ 3% low and 37% (76 cases); Tauc gap 13% low and 23% (31 cases, and 1 with no value). Over amorphous materials of all sorts, they were 1% high and 2% for 50 bond lengths, and 1% high and 13% for 53 coordination numbers. No formation energy or thermal conductivity was compared.", "properties": {"density": {"bar": "met", "least_change_taken_as_resolved": "12%"}, "Young's modulus": {"bar": "missed, with an error in a change of 21% (23% among films), against a bar of 11% and 64% for predicting no change", "least_change_taken_as_resolved": "26%"}, "refractive index": {"bar": "missed, with an error in a change of 4.1% among films, against a bar of 3.5% and 19% for predicting no change", "least_change_taken_as_resolved": "7%"}, "dielectric constant κ": {"bar": "missed, with an error in a change of 37% (45% among films), against a bar of 15% and 90% for predicting no change", "least_change_taken_as_resolved": "57%"}, "mean bond length": {"bar": "missed, with an error in a change of 2.7% among films, against a bar of 2% and 22% for predicting no change", "least_change_taken_as_resolved": "4%"}, "mean coordination number": {"bar": "missed, with an error in a change of 13% (15% among films), against a bar of 10% and 69% for predicting no change", "least_change_taken_as_resolved": "17%"}}}, "atoms_in_the_cell": {"Al": 4, "O": 52, "Sn": 6, "Zn": 34}, "density_g_per_cm3": 5.495, "youngs_modulus_gpa": 106.016, "mean_coordination": 4.295, "mean_bond_length_angstrom": 1.975, "formation_energy_ev_per_atom": -1.761, "bulk_modulus_gpa": 100.87, "shear_modulus_gpa": 40.011, "failures": [], "structure_from_the_learned_potential": {"cubic_cell_side_angstrom": 10.57, "positions_angstrom": {"Al": [[5.567, 7.419, 7.561], [0.013, 2.02, 6.967], [3.202, 6.872, 1.902], [8.861, 5.703, 3.151]], "O": [[2.711, 10.117, 3.285], [8.067, 10.153, 1.613], [9.723, 6.237, 9.858], [7.406, 5.769, 4.121], [9.173, 7.326, 2.471], [6.925, 0.195, 6.861], [6.017, 3.464, 7.105], [8.286, 2.854, 4.711], [6.498, 8.599, 3.441], [3.58, 2.303, 2.29], [5.474, 1.234, 4.828], [9.379, 8.095, 4.925], [7.118, 7.888, 0.275], [1.776, 0.593, 0.803], [0.605, 6.937, 7.236], [5.014, 8.617, 8.691], [6.408, 2.572, 1.873], [9.776, 1.646, 10.378], [4.365, 6.573, 6.631], [4.183, 0.889, 8.057], [0.448, 3.526, 6.143], [7.117, 0.594, 9.558], [1.319, 1.381, 7.954], [9.164, 4.588, 1.822], [7.607, 3.927, 9.738], [4.272, 7.594, 0.717], [8.921, 2.326, 7.46], [4.13, 7.101, 3.434], [2.057, 6.615, 9.699], [9.526, 8.91, 8.115], [10.198, 5.341, 4.237], [4.339, 3.945, 10.141], [7.729, 0.074, 4.323], [1.639, 7.573, 2.174], [2.067, 9.138, 8.585], [10.449, 8.815, 0.185], [10.292, 0.792, 5.728], [6.727, 8.098, 6.4], [2.556, 1.38, 5.583], [1.535, 9.466, 5.738], [5.087, 10.447, 0.769], [1.977, 6.726, 4.954], [2.859, 4.542, 7.619], [4.195, 9.423, 5.872], [6.003, 5.308, 1.573], [10.497, 9.898, 3.073], [8.584, 5.457, 6.888], [6.241, 6.108, 8.649], [1.317, 3.566, 0.051], [3.754, 3.882, 4.95], [3.1, 5.083, 2.067], [0.824, 2.196, 3.372]], "Sn": [[4.602, 3.834, 1.524], [0.47, 7.782, 9.084], [6.074, 9.73, 5.25], [1.134, 0.409, 4.304], [8.623, 9.155, 3.299], [2.709, 10.462, 7.129]], "Zn": [[5.806, 6.561, 10.524], [5.944, 6.62, 3.334], [0.507, 7.156, 3.729], [8.391, 1.096, 5.849], [5.808, 4.096, 8.945], [6.916, 1.962, 3.686], [3.08, 8.451, 4.551], [5.242, 10.428, 9.325], [6.783, 0.884, 0.925], [7.839, 3.763, 6.372], [10.403, 4.703, 0.339], [7.521, 4.034, 1.095], [3.839, 2.035, 4.22], [10.416, 8.768, 6.395], [8.919, 7.563, 0.57], [3.514, 0.352, 1.685], [2.459, 6.446, 6.9], [9.525, 10.496, 0.412], [10.466, 5.417, 6.245], [7.999, 6.867, 5.661], [5.506, 1.611, 6.858], [8.2, 5.643, 8.776], [2.557, 4.671, 9.531], [2.367, 3.207, 6.353], [1.226, 9.38, 1.631], [5.968, 8.851, 1.458], [4.627, 4.69, 6.532], [3.083, 5.426, 4.099], [3.405, 8.055, 9.579], [7.932, 9.883, 8.308], [10.149, 3.339, 4.235], [1.585, 2.488, 1.672], [8.314, 2.167, 9.27], [1.066, 1.535, 9.825]]}}, "structure_relaxed_by_dft": {"cubic_cell_side_angstrom": 10.54, "positions_angstrom": {"Al": [[5.554, 7.413, 7.538], [0.005, 2.026, 6.945], [3.174, 6.847, 1.885], [8.807, 5.659, 3.152]], "O": [[2.692, 10.07, 3.26], [8.055, 10.134, 1.607], [9.706, 6.221, 9.833], [7.355, 5.708, 4.134], [9.086, 7.282, 2.469], [6.888, 0.185, 6.855], [5.997, 3.463, 7.063], [8.255, 2.841, 4.685], [6.455, 8.57, 3.424], [3.556, 2.288, 2.268], [5.451, 1.206, 4.795], [9.349, 8.067, 4.902], [7.086, 7.884, 0.236], [1.746, 0.581, 0.78], [0.604, 6.921, 7.228], [5.004, 8.617, 8.657], [6.377, 2.561, 1.869], [9.745, 1.691, 10.385], [4.35, 6.589, 6.592], [4.149, 0.919, 8.034], [0.473, 3.524, 6.141], [7.096, 0.613, 9.529], [1.302, 1.363, 7.92], [9.156, 4.549, 1.833], [7.58, 3.94, 9.713], [4.264, 7.573, 0.723], [8.888, 2.335, 7.431], [4.09, 7.071, 3.419], [2.064, 6.596, 9.679], [9.489, 8.89, 8.088], [10.146, 5.325, 4.235], [4.333, 3.899, 10.113], [7.709, 0.065, 4.318], [1.599, 7.518, 2.161], [2.058, 9.116, 8.56], [10.412, 8.797, 0.183], [10.26, 0.807, 5.7], [6.709, 8.08, 6.375], [2.548, 1.372, 5.557], [1.524, 9.43, 5.714], [5.065, 10.421, 0.762], [1.945, 6.685, 4.947], [2.885, 4.527, 7.582], [4.167, 9.403, 5.869], [5.988, 5.295, 1.573], [10.465, 9.844, 3.059], [8.571, 5.443, 6.877], [6.214, 6.095, 8.606], [1.319, 3.551, 0.03], [3.782, 3.875, 4.897], [3.079, 5.059, 2.037], [0.811, 2.178, 3.356]], "Sn": [[4.593, 3.816, 1.528], [0.468, 7.766, 9.065], [6.043, 9.7, 5.237], [1.125, 0.394, 4.285], [8.581, 9.125, 3.281], [2.696, 10.432, 7.107]], "Zn": [[5.796, 6.522, 10.489], [5.904, 6.579, 3.328], [0.47, 7.155, 3.734], [8.351, 1.088, 5.85], [5.785, 4.078, 8.902], [6.91, 1.929, 3.666], [3.065, 8.398, 4.56], [5.22, 10.43, 9.288], [6.766, 0.875, 0.919], [7.805, 3.776, 6.322], [10.383, 4.693, 0.342], [7.512, 4.012, 1.1], [3.822, 2.016, 4.19], [10.379, 8.741, 6.372], [8.882, 7.544, 0.565], [3.491, 0.348, 1.661], [2.452, 6.423, 6.888], [9.537, 10.502, 0.444], [10.451, 5.407, 6.231], [7.976, 6.838, 5.654], [5.481, 1.618, 6.827], [8.183, 5.638, 8.757], [2.569, 4.657, 9.493], [2.396, 3.182, 6.333], [1.235, 9.336, 1.616], [5.91, 8.803, 1.445], [4.643, 4.711, 6.464], [3.005, 5.377, 4.062], [3.4, 8.043, 9.552], [7.897, 9.845, 8.312], [10.124, 3.325, 4.228], [1.571, 2.482, 1.661], [8.293, 2.183, 9.243], [1.062, 1.562, 9.781]]}}, "run_times": ["melt and quench on the learned potential PET-MAD-S 1.6 (with VASP's single points, to correct its pressure), 6 runs (96 to 100 atoms): 2,704 to 6,824 s each on 16 vCPUs (AMD EPYC, Intel Xeon).", "r²SCAN+rVV10 relaxation in VASP, 6 runs (96 to 100 atoms): 575 to 3,030 s each on 16 vCPUs (AMD EPYC, Intel Xeon).", "r²SCAN response to a field in VASP, 4 runs (96 to 100 atoms): 1,935 to 4,406 s each on 16 vCPUs (AMD EPYC).", "r²SCAN+rVV10 force constants in VASP, 4 runs (96 to 100 atoms): 1,514 to 1,750 s each on 16 vCPUs (AMD EPYC, Intel Xeon).", "r²SCAN+rVV10 elastic constants in VASP, 6 runs (96 to 100 atoms): 1,754 to 4,713 s each on 16 vCPUs (AMD EPYC, Intel Xeon).", "HSE06 levels in VASP, 4 runs (96 to 100 atoms): 269 to 387 s each on 16 vCPUs (AMD EPYC).", "r²SCAN optical spectrum in VASP, 4 runs (96 to 100 atoms): 1,417 to 2,232 s each on 16 vCPUs (AMD EPYC)."]}